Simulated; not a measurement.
{"formula": "Ba2Ir4Sn5", "space_group": "Cmcm", "property": "Mössbauer parameters", "of": {"nucleus": "119Sn"}, "method": {"name": "r²SCAN", "program": "dft", "known_error": "In our tests its isomer shifts missed 27 measured ones by 0.12 mm/s on average, and its splittings were typically a quarter off, and too large for tin(II)."}, "notes": ["The parameters are for atoms at rest. Velocities are for the γ ray of 23.87 keV. The splitting has the sign of eQVzz, for the excited level's tabulated quadrupole moment Q of −132 mb (Stone, IAEA, INDC(NDS)-0833, 2021). A site's number counts its element's sites in the structure's order.", "The isomer shift is against CaSnO₃ or SnO₂, from the density at the nucleus by a straight line that is fitted to the measured shifts of 27 sites. How well it ranks similar crystals hasn't been tested.", "Spin–orbit coupling is left out, which can move the gradients at and beside Ir and Sn. In our tests it moved some heavy elements' by next to nothing, and Bi's in Bi₂Se₃ by over half.", "The remaining notes are on the crystal's structure and ground state.", "In an intermetallic compound, boride, carbide or silicide of a transition metal, the gap in r²SCAN can be too wide as well as too narrow."], "caution": "The crystal's structure or ground state is in some doubt; see the notes after the results.", "structure": {"cell": {"a": 12.046, "b": 7.206, "c": 12.353}, "sites": [["Ba", "8e", 0.202, 0, 0], ["Ir", "8f", 0, 0.3085, 0.1395], ["Ir", "8g", 0.1171, 0.646, 0.25], ["Sn", "4c", 0, 0.9798, 0.25], ["Sn", "8f", 0, 0.3342, 0.5695], ["Sn", "8g", 0.1939, 0.304, 0.25]], "relaxed_in": "r²SCAN", "starting_structure": "a guess, made by putting other elements into another crystal's structure, and relaxing or resizing it with learned potentials"}, "values": {"sites": {"Sn1": {"isomer_shift_mm_per_s": 1.81, "quadrupole_splitting_mm_per_s": 1.52, "Vzz_1e21_V_per_m2": -17.5, "asymmetry": 0.57, "Vzz_axis": "along b"}, "Sn2": {"isomer_shift_mm_per_s": 1.72, "quadrupole_splitting_mm_per_s": 2.4, "Vzz_1e21_V_per_m2": -27.2, "asymmetry": 0.63, "Vzz_axis": "at 15° to its shortest bond (to Ir)"}, "Sn3": {"isomer_shift_mm_per_s": 1.74, "quadrupole_splitting_mm_per_s": 2.33, "Vzz_1e21_V_per_m2": -27.5, "asymmetry": 0.36, "Vzz_axis": "towards a neighbouring Ir"}}, "mean_isomer_shift_mm_per_s": 1.75}, "ground_state": {"method": "r²SCAN", "program": "dft", "energy_above_hull_meV_per_atom": 0, "magnetic_order": "none"}, "notes_on_the_results": {"notes": ["By Löwdin's projections, Sn1's valence shell holds 1.42 s and 2.61 p electrons, of which the p orbital along the axis of Vzz holds 0.97 electrons, and the two across it 0.82 each on average; Sn2's valence shell holds 1.36 s and 2.74 p electrons, of which the p orbital along the axis of Vzz holds 1.09 electrons, and the two across it 0.83 each on average; Sn3's valence shell holds 1.40 s and 2.73 p electrons, of which the p orbital along the axis of Vzz holds 1.07 electrons, and the two across it 0.83 each on average. These counts move charge from anions to cations, so they compare only between sites with like neighbours, and to about 0.03 electron. In our tests such counts followed large changes of a gradient, but not always those of about 10%. In a few test crystals an s electron was worth about +3.6 mm/s of shift, and a p electron −0.4.", "The remaining notes are on the crystal's structure and ground state.", "The ground state's band edges weren't searched for again with spin–orbit coupling, so its gap with that may be too wide."]}, "run_times": {"this_property": ["r²SCAN single point with electric field gradients (22 atoms, 81 k-points): 14 s on 16 vCPUs (Intel Xeon).", "r²SCAN single point (22 atoms, 81 k-points): 24 s on 16 vCPUs (Intel Xeon).", "Together these used 10 vCPU-minutes."]}}